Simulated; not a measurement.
{"formula": "PdPt4Au", "space_group": "P4/mmm", "property": "electric field gradients and quadrupole couplings", "method": {"name": "r²SCAN", "program": "our DFT code", "known_error": "In our tests on 74 crystals, none a known magnet or with a U, 83 quadrupole couplings lay typically 10% from the measured ones, but small ones can be far off, and in four salts with nearly degenerate d orbitals Fe's Mössbauer splittings were mostly 1.6 to 3 times too large."}, "notes": ["The gradients are for atoms at rest. Vzz is the tensor's principal value of largest size. A coupling is the size of eQVzz/h, for the isotope's tabulated quadrupole moment Q (Stone, IAEA, INDC(NDS)-0833, 2021). A site's number counts its element's sites in the structure's order. The gradients are calculated with harder PAW data than usual, which can change the gradients at elements other than Au by about a tenth.", "Spin–orbit coupling is left out, which can move the gradients at and beside Pt and Au. In our tests it moved some heavy elements' by next to nothing, and Bi's in Bi₂Se₃ by over half."], "caution": "Some of these results are doubtful; see the notes after them.", "structure": {"cell": {"a": 2.791, "c": 11.997}, "sites": [["Pd", "1a", 0, 0, 0], ["Pt", "2g", 0, 0, 0.3249], ["Pt", "2h", 0.5, 0.5, 0.1616], ["Au", "1d", 0.5, 0.5, 0.5]], "relaxed_in": "r²SCAN", "starting_structure": "a calculated one from the Alexandria database"}, "values": {"sites": {"Pd": {"Vzz_1e21_V_per_m2": 3.38, "asymmetry": 0.0, "isotope": "105Pd", "quadrupole_coupling_size_MHz": 53.9, "highest_NQR_line_MHz": 16.2}}}, "ground_state": {"method": "r²SCAN", "program": "our DFT code", "energy_above_hull_meV_per_atom": 56, "magnetic_order": "ferromagnetic", "kind_of_order_is_decided_in_this_method": false}, "notes_on_the_results": {"notes": ["The run for the nuclei lost most of the crystal's weak moments, so its values aren't those of the magnetic state.", "By Löwdin's projections, Au's d orbitals hold 9.70 electrons, and dxy + dx²−y² − (dxz + dyz)/2 − dz² is +0.02, with z along the axis of Vzz. These counts move charge from anions to cations, so they compare only between sites with like neighbours, and to about 0.03 electron. A positive imbalance makes Vzz more positive, but uneven p orbitals, which aren't counted, often outweigh it.", "At Pt2, Vzz is under 0.005 in size, and is counted as zero.", "The gradient at Pd and Pt1 is what is left of large parts that cancel. In our repeats of gradients over 0.3 × 10²¹ V/m² that passed our other checks, our DFT code's and VASP's sizes differed by over a quarter at 3 of 36 sites of Pd and 12 of 55 of Pt.", "At Pd and Pt1, a coarser mesh of k-points may change the gradient by up to a quarter, or by 0.04 × 10²¹ V/m² where it is small.", "The remaining notes are on the crystal's structure and ground state.", "The magnetic order is undecided, since the lowest states are too close to rank with confidence. DFT often gives a metal weak moments that the real one lacks, so this one's may not be real."]}, "run_times": {"this_property": ["Our DFT code, r²SCAN single point with electric field gradients, 2 runs (6 atoms, spin-polarised, 800 eV cutoff): 60 s (2,048 k-points) and 96 s (4,232 k-points) on 16 vCPUs (AMD EPYC).", "Our DFT code, r²SCAN single point (6 atoms, 972 k-points, spin-polarised): 91 s on 4 vCPUs (AMD EPYC).", "Together these used 48 vCPU-minutes."]}}